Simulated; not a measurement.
{"formula": "YScZn4", "space_group": "P6/mmm", "property": "relaxed structure and formation energy", "method": {"name": "r²SCAN", "program": "dft", "known_error": "On alloys and other crystals with few anions or none in our tests, it missed measured formation enthalpies by 0.05 eV per atom and volumes by 1.5% on average. Its competing phases and elements may have used one too. Put on one zero, their energies agreed within 0.13 meV per atom in nine of ten, but about one magnetic run in fifty ended in another state."}, "notes": ["A learned potential took the relaxation's first steps, and DFT finished it. No distortion of lower symmetry was looked for, except any that an order of spins or orbitals brings, so the crystal may be unstable against one.", "The hull is built from a list of measured and predicted phases of these elements, in the same method. Most of those were relaxed by a learned potential and then loosely by DFT, which in a few left the potential's cell as it was.", "In our tests the cohesive energies of 22 transition metals missed by 0.4 eV per atom on average, and a compound carries its elements' errors in proportion.", "The states at the Fermi level are averaged over about 0.1 eV.", "The formation energy is relative to hcp Y (ferromagnetic in r²SCAN, unlike the real metal; the moments lower that metal by about 40 meV per Y atom), hcp Sc (ferromagnetic in r²SCAN, unlike the real metal; the moments lower that metal by about 40 meV per Sc atom) and hcp Zn.", "Our list of phases has no other structure of this formula, so none was compared."], "values": {"formation_energy_eV_per_atom": -0.44, "energy_above_hull_meV_per_atom": 0, "cohesive_energy_eV_per_atom": 2.78, "band_gap_eV": 0.0, "states_at_fermi_level_per_eV_per_atom": 0.48, "unenhanced_sommerfeld_coefficient_mJ_per_K2_per_mol_of_atoms": 1.14, "density_g_per_cm3": 5.9, "volume_Å3_per_atom": 18.55, "magnetic_order": "none", "dimensions_of_bonding": 3, "is_polar": false, "nearest_neighbours_Å": {"Zn–Zn": 2.51, "Sc–Zn": 2.9, "Y–Zn": 3.17}, "neighbours": {"Y": "12 Zn at 3.17 Å and 2 Sc at 3.41 Å", "Sc": "12 Zn at 2.90 Å and 2 Y at 3.41 Å", "Zn": "4 Zn (3 at 2.51 and 1 at 2.94 Å), 3 Sc at 2.90 Å and 3 Y at 3.17 Å"}, "lowest_mixture_of_other_formulas": [{"formula": "ScZn2", "space_group": "P6/mmm", "share_of_atoms": 0.5, "formation_energy_eV_per_atom": -0.407, "structure_is_by_analogy": true}, {"formula": "YZn2", "space_group": "Imma", "share_of_atoms": 0.5, "formation_energy_eV_per_atom": -0.453, "structure_is_by_analogy": true}], "energy_above_that_mixture_meV_per_atom": -10}, "structure": {"cell": {"a": 4.341, "c": 6.82}, "sites": [["Y", "1a", 0, 0, 0], ["Sc", "1b", 0, 0, 0.5], ["Zn", "4h", "1/3", "2/3", 0.2848]], "relaxed_in": "r²SCAN", "before_relaxation": {"source": "a guess, made by putting other elements into another crystal's structure, and relaxing or resizing it with learned potentials", "space_group": "P6/mmm", "cell": {"a": 4.346, "c": 6.782}, "sites": [["Y", "1a", 0, 0, 0], ["Sc", "1b", 0, 0, 0.5], ["Zn", "4h", "1/3", "2/3", 0.2785]]}}, "notes_on_the_results": {"notes": ["The relaxed crystal is itself among the listed phases, one built by analogy with a form of YMgZn₄.", "No lower state came from starting with parallel or opposed spins."]}, "run_times": {"relaxation_and_ground_state": ["The learned potential PET-MAD, first guess at the structure, which DFT may not use (6 atoms): 11 s on 4 vCPUs (Intel Xeon).", "r²SCAN single point, 10 runs: from 6 s (6 atoms, 384 k-points, light settings) to 30 s (12 atoms, 160 k-points, spin-polarised, light settings) on 4 vCPUs (AMD EPYC), summing to 2.0 min.", "r²SCAN single point (12 atoms, 256 k-points, spin-polarised, light settings): 16 s on 16 vCPUs (AMD EPYC).", "r²SCAN relaxation (6 atoms, 486 k-points, 6 steps): 24 s on 4 vCPUs (AMD EPYC).", "r²SCAN single point with band energies (6 atoms, 486 k-points, bands at 174 k-points): 15 s on 4 vCPUs (AMD EPYC).", "Together these used 15 vCPU-minutes."]}}